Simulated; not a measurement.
{"formula": "Re2C", "space_group": "P6_3/mmc", "property": "relaxed structure and ground state", "method": {"name": "PBE0", "program": "dft", "in_general": "The crystal is relaxed with density functional theory in a plane-wave PAW code, using PBE0, a hybrid functional with a quarter of exact exchange, with spin. DFT starts from a learned potential's guess (PET-MAD or PET-OMat) where that lies near the starting structure, and from the starting structure too where the guess goes far. A few collinear magnetic orders are tried wherever a moment survives, and the relaxation keeps the starting symmetry unless such an order lowers it. All this is at 0 K, for perfectly ordered crystals, without zero-point energy, spin–orbit coupling, a Hubbard U or long-range dispersion forces. Here r²SCAN relaxes each crystal first and searches its magnetic orders. PBE0 then relaxes it again on a coarser k-mesh, and its energy is corrected to the usual mesh by the change that r²SCAN shows between the two. In HSE06, where we tested it, that leaves an error of about 2 meV per atom in an insulator, and up to 20 in a metal. Where both functionals give a crystal no moments and a gap of over 0.15 eV, and r²SCAN shows that the coarser mesh displaces its structure, that is corrected in the same way."}, "notes": ["PBE0 began from r²SCAN's result, and ran on a coarser k-mesh. Its energy is corrected to the usual mesh by the change that r²SCAN shows between the two, which in a metal leaves it uncertain by 5 to 20 meV per atom."], "values": {"volume_Å3_per_atom": 11.36, "density_g_per_cm3": 18.74, "formation_energy_eV_per_atom": -0.144, "band_gap_eV": 0.0, "magnetic_order": "none"}, "structure": {"cell": {"a": 2.836, "c": 9.785}, "sites": [["Re", "4f", "1/3", "2/3", 0.6082], ["C", "2c", "1/3", "2/3", 0.25]], "relaxed_in": "PBE0", "starting_structure": "a calculated one from the Materials Project", "before_relaxation": {"space_group": "P6_3/mmc", "cell": {"a": 2.856, "c": 9.863}, "sites": [["Re", "4f", "1/3", "2/3", 0.6083], ["C", "2c", "1/3", "2/3", 0.25]]}}, "notes_on_the_results": {"notes": ["Relaxed Re₂C: space group P6_3/mmc, 6 atoms in the primitive cell, 11.36 Å³ per atom, 18.74 g/cm³", "Neighbours: Re has 3 C at 2.15 Å and 10 Re (3 at 2.68, 1 at 2.77 and 6 at 2.84 Å). C has 6 Re at 2.15 Å [CRe₆ trigonal prism].", "Formation energy: −0.144 eV per atom, from hcp Re (space group P6_3/mmc) and graphite (space group P6_3/mmc).", "Magnetism: no moments. No lower state with moments came from a search in r²SCAN, or from a start with high spins in PBE0.", "r²SCAN had relaxed the crystal to 11.51 Å³ per atom.", "Band gap (PBE0): none, so it is a metal."]}, "run_times": {"this_calculation": ["r²SCAN single point, 7 runs (6 atoms): from 3 s (243 k-points) to 11 s (576 k-points, spin-polarised, light settings) on 4 vCPUs, summing to 42 s.", "r²SCAN relaxation, 2 runs (6 atoms): 6 s (676 k-points, 6 steps) and 7 s (1,445 k-points, 4 steps) on 4 vCPUs.", "PBE0 single point, 3 runs (6 atoms, 243 k-points): from 29 s to 48 s (spin-polarised) on 16 vCPUs (AMD EPYC), summing to 2.0 min.", "PBE0 relaxation (6 atoms, 243 k-points, 5 steps): 60 s on 16 vCPUs (AMD EPYC).", "Together these used 52 vCPU-minutes."]}}